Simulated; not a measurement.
{"formula": "Cs3LaHo2Se6", "space_group": "C2/m", "property": "effective masses", "method": {"name": "r²SCAN+rVV10 without spin–orbit coupling or phonons, as the bare bands' conductivity masses, averaged over each edge's carriers at 300 K", "program": "Our DFT code and BoltzTraP2 26.3.1", "known_error": "We have no test with 4f electrons in the core, and in our tests against HSE06 with spin–orbit coupling, r²SCAN's mean masses were 8% off for the electrons of 12 semiconductors and 13% off for the holes of nine, which were mostly too light."}, "notes": ["A carrier's mass is the harmonic mean over directions.", "The distance to the next band is the least at one k-point, among the states within 0.1 eV of the edge.", "Real 4f levels, which are left out, can lie within the gap, and then take the place of a band edge.", "Coordinates of k are in the reciprocal axes of the conventional cell.", "The remaining notes are on the crystal's structure and ground state.", "Ho is calculated as trivalent, with its 4f electrons held in the core, so their moment and levels are left out. Its PAW file is pslibrary's, regenerated with an added f projector that was set by agreement with VASP.", "The gap in r²SCAN+rVV10 is usually too narrow, but the 4f levels that are left out, above all Pr's and Tb's, can really lie inside a wide gap, and make the real one narrower still."], "values": {"electron_mass_mₑ": 0.51, "electron_masses_by_direction_mₑ": {"along b": 0.47, "at 5° from a": 0.48, "at 5° from the normal to the ab plane": 0.58}, "electron_density_of_states_mass_mₑ": 1.2, "effective_density_of_conduction_states_at_300_K_per_cm3": 3.3e+19, "conduction_bottom_at": "zone-boundary point k = (0, 1, 0)", "distance_to_the_next_conduction_band_eV": 0.46, "hole_mass_mₑ": 0.91, "hole_masses_by_direction_mₑ": {"along a": 0.66, "along b": 0.66, "normal to the ab plane": 4.2}, "hole_density_of_states_mass_mₑ": 1.7, "effective_density_of_valence_states_at_300_K_per_cm3": 5.3e+19, "valence_top_at": "Γ", "distance_to_the_next_valence_band_eV": 0.0}, "structure": {"cell": {"a": 7.404, "b": 12.82, "c": 8.674, "beta": 106.54}, "sites": [["Cs", "2a", 0, 0, 0], ["Cs", "4g", 0, 0.3365, 0], ["La", "2d", 0, 0.5, 0.5], ["Ho", "4h", 0, 0.1669, 0.5], ["Se", "4i", 0.2152, 0, 0.6871], ["Se", "8j", 0.2365, 0.3264, 0.6885]], "relaxed_in": "r²SCAN+rVV10", "starting_structure": "a calculated one from the Alexandria database"}, "ground_state": {"method": "r²SCAN+rVV10", "program": "our DFT code", "energy_above_hull_meV_per_atom": 9, "magnetic_order_without_4f_moments": "none"}, "notes_on_the_results": {"notes": ["Two bands meet at the valence top, to within 5 meV."]}, "run_times": {"this_property": ["Our DFT code, r²SCAN+rVV10 single point with band energies, 6 runs (12 atoms, 3×3×3 k-mesh): from 8 s (bands at 65 k-points) to 50 s (bands at 320 k-points) on 16 vCPUs, summing to 3.1 min.", "BoltzTraP2, band interpolation and Boltzmann transport (12 atoms, 6 bands, 633 irreducible k-points): 30 s on 4 vCPUs (AMD EPYC).", "Together these used 52 vCPU-minutes."]}}